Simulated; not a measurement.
{"formula": "Cu3Ag2In8", "space_group": "Cmmm", "property": "Bader charges", "method": {"name": "r²SCAN, with Bader's analysis of the density", "program": "our DFT code", "known_error": "In our tests on over 100 crystals, our DFT code's and VASP's mean charges of an element differed by 0.01 e in the median, and by about 0.3 e at most, in perchlorates, where our DFT code's match a calculation with all the electrons."}, "notes": ["Sites are numbered by element in the order of the structure's list, and are given only where an element's atoms differ by 0.05 e or more.", "A Bader charge is not an oxidation state: in a salt it's usually smaller, and in an alloy it also counts how the atoms share the space.", "Our own script averages the atoms' charges, and gives any maximum of the density on a bond between two like atoms of a non-metal or metalloid to those atoms.", "Electrons between the atoms, as in an electride, count as an atom's unless the density has a maximum there."], "structure": {"cell": {"a": 9.059, "b": 13.321, "c": 4.545}, "sites": [["Cu", "2a", 0, 0, 0], ["Cu", "4h", 0.247, 0, 0.5], ["Ag", "4i", 0, 0.2513, 0], ["In", "4j", 0, 0.1247, 0.5], ["In", "4j", 0, 0.3838, 0.5], ["In", "8p", 0.2448, 0.3801, 0]], "relaxed_in": "r²SCAN", "starting_structure": "a calculated one from the Alexandria database"}, "values": {"mean_charges_e": {"Cu": -0.3, "Ag": -0.52, "In": 0.24}, "charges_of_unlike_sites_e": {"Cu1": -0.12, "Cu2": -0.4}, "mean_basin_volumes_Å3": {"Cu": 15.9, "Ag": 21.7, "In": 22.9}}, "ground_state": {"method": "r²SCAN", "program": "our DFT code", "energy_above_hull_meV_per_atom": 73, "magnetic_order": "none"}, "notes_on_the_results": {"notes": ["The remaining notes are on the crystal's structure and ground state.", "The crystal's relaxation began in space group P2/m with 13 atoms in the primitive cell, and ended within 0.03 Å of the higher symmetry of space group Cmmm."]}, "run_times": {"this_property": ["Our DFT code, r²SCAN single point with Bader charges (13 atoms, 324 k-points): 32 s on 16 vCPUs (Intel Xeon)."]}}